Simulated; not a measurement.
{"material": "amorphous SiO₂/largely crystalline HfO₂ with an oxide layer of 75% W and 25% Na", "family": "dipole layers between amorphous silica and largely crystalline hafnia", "design": {"dopant": "W", "codopant": "Na", "share": 25}, "added_cations_1e14_per_cm2": {"Na": 1.81, "W": 5.44}, "method": "Learned potentials made this structure. NEP89 quenched the two films, and PET-MAD relaxed them, and then, with every mass set to 25 u, melted the middle of the stack at 5000 K, held it at 3200 K for 4.5 ps, cooled it to 1400 K in 9 ps and then to 100 K, and relaxed it. r²SCAN at 500 eV (PAW, Γ point, dipole correction) then relaxed it for up to 12 steps, towards 0.12 eV/Å. Atoms tagged 0 stayed where the potentials put them, and those tagged 2 moved as one body. The undoped stacks' and crystalline oxides' values were calculated beforehand in the DFT code, with the same PAW files. A threshold shift is the vacuum step of a blank, which is the same stack with a layer of HfO₂, less this stack's.", "check_against_measurements": "This method missed its check: for six elements, differences between mean shifts were 0.32 V off, where 0.25 was allowed and predicting no change gives 0.44. That supports a large change's direction, and not its size. The other quantities are unchecked. No measured shift was compared for Na. No measured shift was compared for W.", "limits": "There is no silicon channel, gate metal or fixed charge, and the layer was put at the interface by hand. The potentials have no explicit long-range electrostatics. PET-MAD's energies favour large dipoles more than r²SCAN's do, so it probably exaggerates differences between layers. The slab's free faces can set its gap. The melt's height is fixed by an assumed volume for each oxide, which the added thickness mostly repeats.", "note": "This is one small glass. Its step scatters from glass to glass by 0.6 to 1.2 V, depending on the layer, so only the mean of many is a prediction. A state's shares are as the DFT code divides it among the atoms, and another division would give other shares.", "zero_of_the_shifts": "The blank only adds HfO₂ to HfO₂, which should shift nothing, yet its vacuum step lies 0.26 ± 0.05 V from that of the stack with no layer, for an unknown cause. So the zero of these shifts is unsure by about that much, and those from the blank were mostly more negative than the measured ones.", "threshold_shift_of_all_cells_V": {"mean": -0.614, "standard_error": 0.08, "cells": 126, "mean_from_the_stack_with_no_layer": -0.355}, "r2SCAN": {"vacuum_step_hafnia_less_silica_eV": -0.206, "slab_gap_eV": 2.062, "highest_filled_state_shares": {"Si": 0.0, "O": 0.94, "Hf": 0.06, "W": 0.0, "Na": 0.0}, "lowest_empty_state_shares": {"Si": 0.01, "O": 0.39, "Hf": 0.01, "W": 0.59, "Na": 0.0}, "threshold_shift_V": -1.589, "largest_force_left_eV_per_angstrom": 0.076, "dopants": {"Na": {"effective_coordination_number": 3.98, "oxygen_bond_angstrom": 2.397, "share_of_its_oxygens_on_Si": 0.12, "share_of_its_oxygens_on_Hf": 0.38}, "W": {"effective_coordination_number": 4.32, "oxygen_bond_angstrom": 1.82, "share_of_its_oxygens_on_Si": 0.08, "share_of_its_oxygens_on_Hf": 0.56}}, "Si_O_Si_bridges": 47, "oxygens_on_one_Si": 2, "O_O_bonds": 0}, "structure_from_the_learned_potentials": {"cell_angstrom": [10.5, 10.5, 30.0], "elements": "Si O O Si O O Si O O O O O O O O O O O Si Si O Si O O O O Si Si O O Si O O Si Si O Si O Si Si O O O O Si Si O O O O O O O Si Si O O O Si Si Si O O Si O O O Si O O O Si O O O O Hf O O O O Hf O O O O Hf O O O O O O Hf O Hf O O Hf O O O O Hf Hf Hf Hf Hf O Hf Hf Hf Hf O Hf Hf Hf O Hf O O O O Hf O Hf O O O O O O O O O O Hf O O Hf O Hf O O O O W O W Na O W O O O O O O O W O O Na W O O O O W O O", "tags": "001001101000110110010000100110111011001001111000011011011100100101110101111211211112112222121222212212221121211121221122111221112212122211222112111111111111111111111111111", "positions_angstrom": [[9.808, 4.388, 6.017], [6.827, 3.411, 7.811], [9.823, 6.493, 11.546], [0.954, 9.727, 6.464], [6.502, 7.398, 5.468], [4.887, 6.731, 9.924], [2.947, 4.535, 9.176], [2.878, 5.903, 8.373], [8.813, 7.824, 9.701], [0.759, 0.532, 5.479], [5.803, 4.938, 6.02], [9.678, 7.114, 7.472], [5.071, 5.705, 12.432], [3.78, 9.829, 11.102], [9.866, 4.404, 7.632], [3.032, 8.359, 9.163], [8.736, 1.313, 11.733], [4.779, 7.23, 7.306], [6.358, 0.833, 6.452], [8.281, 10.37, 11.017], [8.28, 4.0, 5.623], [10.03, 7.358, 5.909], [0.396, 3.266, 5.524], [7.738, 0.859, 7.351], [5.8, 3.721, 10.852], [0.888, 8.255, 5.783], [6.811, 3.658, 6.214], [9.909, 8.012, 10.927], [2.709, 0.94, 9.127], [4.859, 0.7, 7.168], [8.439, 3.938, 8.541], [3.087, 8.356, 16.11], [5.888, 3.346, 13.448], [3.263, 0.778, 7.603], [4.74, 2.819, 10.033], [3.135, 5.033, 10.728], [3.914, 7.117, 8.649], [10.159, 9.804, 7.486], [5.178, 0.203, 11.173], [6.037, 6.415, 6.664], [4.265, 3.652, 8.63], [7.597, 5.087, 12.242], [5.34, 1.308, 9.965], [1.689, 3.52, 9.162], [4.081, 6.225, 11.27], [0.844, 1.93, 6.329], [7.196, 6.24, 7.822], [6.655, 10.052, 5.471], [10.175, 5.834, 5.342], [0.64, 1.724, 10.7], [8.383, 5.093, 9.712], [2.39, 1.992, 6.892], [0.991, 8.568, 10.782], [2.034, 2.143, 9.992], [7.415, 8.677, 5.866], [9.14, 9.196, 11.759], [9.754, 3.818, 11.55], [6.68, 10.017, 11.127], [9.21, 0.554, 7.998], [8.287, 7.394, 8.24], [9.64, 2.374, 10.841], [6.299, 2.237, 5.608], [8.869, 8.301, 5.221], [2.664, 8.633, 10.728], [10.222, 1.77, 7.529], [8.838, 2.632, 9.441], [5.119, 0.894, 12.657], [6.108, 4.452, 12.276], [7.6, 8.695, 7.508], [8.884, 0.085, 9.527], [2.43, 9.941, 7.132], [8.902, 5.175, 11.271], [6.181, 2.862, 20.798], [8.51, 2.239, 19.856], [0.775, 8.941, 16.932], [6.248, 8.998, 24.768], [7.794, 4.115, 20.194], [5.035, 2.332, 15.776], [2.75, 9.001, 24.769], [4.501, 2.234, 18.34], [9.636, 4.816, 21.022], [2.22, 6.696, 17.232], [6.316, 0.721, 18.979], [4.495, 6.596, 22.765], [9.837, 0.216, 21.181], [0.646, 3.434, 13.827], [4.493, 2.598, 24.341], [9.746, 6.56, 24.726], [0.996, 9.32, 22.956], [2.746, 3.746, 24.779], [5.62, 7.345, 19.421], [6.244, 1.305, 24.712], [0.859, 10.212, 14.863], [2.747, 10.435, 23.236], [0.989, 1.35, 22.756], [6.248, 10.436, 23.239], [4.492, 1.345, 22.756], [2.317, 5.908, 20.946], [9.748, 10.44, 23.242], [9.748, 9.003, 24.774], [9.61, 4.968, 15.72], [4.498, 9.318, 22.95], [7.997, 1.349, 22.76], [4.498, 7.852, 24.346], [1.212, 0.866, 20.579], [9.355, 2.098, 17.953], [0.994, 2.598, 24.346], [2.498, 2.757, 18.232], [6.241, 3.747, 24.769], [0.703, 5.511, 19.938], [7.988, 0.357, 20.367], [7.231, 7.251, 20.758], [7.999, 7.852, 24.347], [6.529, 5.411, 21.171], [6.245, 5.186, 23.245], [2.745, 5.187, 23.252], [2.043, 8.115, 20.689], [1.641, 5.561, 15.67], [0.997, 7.854, 24.351], [9.745, 1.307, 24.717], [6.158, 10.449, 21.197], [2.754, 10.103, 21.175], [5.632, 10.319, 16.52], [9.747, 5.19, 23.252], [8.0, 6.598, 22.764], [9.984, 8.735, 18.729], [2.656, 7.621, 18.945], [0.708, 2.027, 18.907], [7.997, 4.072, 22.959], [8.001, 9.321, 22.954], [1.062, 9.67, 19.502], [2.747, 6.559, 24.722], [8.004, 6.252, 19.248], [2.742, 1.305, 24.707], [0.996, 4.073, 22.964], [6.25, 6.556, 24.717], [8.917, 5.885, 17.272], [0.2, 6.541, 18.037], [4.492, 4.069, 22.954], [7.995, 2.6, 24.346], [9.744, 3.749, 24.778], [4.9, 1.53, 20.543], [2.88, 2.116, 20.274], [0.993, 6.601, 22.768], [10.107, 7.666, 14.349], [6.876, 6.436, 16.759], [5.763, 6.062, 18.136], [4.185, 5.946, 17.335], [2.406, 10.024, 15.922], [6.784, 8.635, 15.669], [6.209, 4.434, 18.626], [9.918, 8.944, 15.46], [1.952, 4.677, 18.473], [0.173, 7.48, 20.32], [2.146, 3.051, 16.277], [3.141, 7.452, 11.752], [9.046, 4.158, 18.335], [3.221, 2.96, 13.638], [3.342, 2.53, 10.898], [4.577, 2.052, 14.031], [7.477, 2.024, 16.954], [9.128, 0.116, 18.435], [9.695, 1.442, 14.077], [5.86, 1.354, 17.304], [3.497, 0.409, 14.76], [10.168, 2.48, 16.18], [8.931, 8.072, 16.875], [8.262, 8.807, 19.976], [0.711, 3.931, 15.462], [8.616, 10.007, 14.921], [2.57, 0.542, 17.338]]}, "structure_after_r2SCAN": {"cell_angstrom": [10.5, 10.5, 30.0], "elements": "Si O O Si O O Si O O O O O O O O O O O Si Si O Si O O O O Si Si O O Si O O Si Si O Si O Si Si O O O O Si Si O O O O O O O Si Si O O O Si Si Si O O Si O O O Si O O O Si O O O O Hf O O O O Hf O O O O Hf O O O O O O Hf O Hf O O Hf O O O O Hf Hf Hf Hf Hf O Hf Hf Hf Hf O Hf Hf Hf O Hf O O O O Hf O Hf O O O O O O O O O O Hf O O Hf O Hf O O O O W O W Na O W O O O O O O O W O O Na W O O O O W O O", "tags": "001001101000110110010000100110111011001001111000011011011100100101110101111211211112112222121222212212221121211121221122111221112212122211222112111111111111111111111111111", "positions_angstrom": [[9.808, 4.388, 6.017], [6.827, 3.411, 7.811], [9.907, 6.523, 11.508], [0.954, 9.727, 6.464], [6.502, 7.398, 5.468], [4.885, 6.718, 9.914], [2.954, 4.541, 9.185], [2.878, 5.903, 8.373], [8.836, 7.843, 9.687], [0.759, 0.532, 5.479], [5.803, 4.938, 6.02], [9.678, 7.114, 7.472], [5.086, 5.722, 12.411], [3.811, 9.874, 11.13], [9.866, 4.404, 7.632], [3.075, 8.385, 9.171], [8.752, 1.343, 11.727], [4.779, 7.23, 7.306], [6.358, 0.833, 6.452], [8.297, 10.402, 11.029], [8.28, 4.0, 5.623], [10.03, 7.358, 5.909], [0.396, 3.266, 5.524], [7.738, 0.859, 7.351], [5.829, 3.77, 10.818], [0.888, 8.255, 5.783], [6.811, 3.658, 6.214], [9.948, 8.05, 10.905], [2.711, 0.947, 9.126], [4.859, 0.7, 7.168], [8.452, 3.948, 8.543], [3.438, 8.798, 16.247], [6.1, 3.432, 13.406], [3.263, 0.778, 7.603], [4.766, 2.84, 10.034], [3.125, 5.05, 10.732], [3.914, 7.117, 8.649], [10.159, 9.804, 7.486], [5.203, 0.272, 11.222], [6.037, 6.415, 6.664], [4.265, 3.652, 8.63], [7.631, 5.229, 12.171], [5.362, 1.332, 9.962], [1.695, 3.527, 9.158], [4.077, 6.238, 11.273], [0.844, 1.93, 6.329], [7.196, 6.24, 7.822], [6.655, 10.052, 5.471], [10.175, 5.834, 5.342], [0.655, 1.75, 10.706], [8.442, 5.12, 9.69], [2.39, 1.992, 6.892], [1.024, 8.618, 10.759], [2.05, 2.158, 9.993], [7.415, 8.677, 5.866], [9.166, 9.219, 11.733], [9.753, 3.831, 11.575], [6.699, 10.06, 11.165], [9.21, 0.554, 7.998], [8.287, 7.394, 8.24], [9.651, 2.395, 10.843], [6.299, 2.237, 5.608], [8.869, 8.301, 5.221], [2.701, 8.679, 10.734], [10.222, 1.77, 7.529], [8.853, 2.652, 9.443], [5.153, 1.045, 12.649], [6.177, 4.526, 12.225], [7.6, 8.695, 7.508], [8.881, 0.101, 9.524], [2.43, 9.941, 7.132], [8.962, 5.221, 11.248], [6.39, 3.355, 20.871], [8.717, 2.721, 19.914], [1.107, 9.208, 16.972], [6.468, 9.537, 24.857], [8.004, 4.608, 20.276], [5.181, 2.673, 15.766], [2.969, 9.539, 24.859], [4.697, 2.748, 18.364], [9.863, 5.277, 21.106], [2.367, 7.284, 17.344], [6.507, 1.221, 19.064], [4.714, 7.134, 22.854], [10.048, 0.732, 21.262], [0.865, 4.046, 13.893], [4.712, 3.136, 24.43], [9.966, 7.098, 24.815], [1.216, 9.858, 23.045], [2.966, 4.285, 24.868], [5.827, 7.854, 19.515], [6.464, 1.843, 24.801], [1.051, 10.688, 15.053], [2.966, 10.974, 23.325], [1.208, 1.888, 22.846], [6.468, 10.974, 23.328], [4.712, 1.883, 22.845], [2.551, 6.403, 21.08], [9.967, 10.978, 23.331], [9.968, 9.541, 24.863], [9.822, 5.507, 15.827], [4.717, 9.856, 23.039], [8.216, 1.887, 22.849], [4.718, 8.39, 24.435], [1.42, 1.362, 20.654], [9.543, 2.566, 18.015], [1.214, 3.136, 24.435], [2.686, 3.28, 18.321], [6.461, 4.285, 24.858], [0.933, 6.008, 20.072], [8.195, 0.864, 20.468], [7.434, 7.761, 20.85], [8.219, 8.39, 24.436], [6.76, 5.922, 21.259], [6.464, 5.725, 23.334], [2.965, 5.725, 23.341], [2.235, 8.609, 20.847], [1.849, 6.077, 15.797], [1.217, 8.392, 24.44], [9.964, 1.846, 24.806], [6.373, 10.964, 21.285], [2.962, 10.614, 21.258], [5.814, 10.751, 16.649], [9.966, 5.728, 23.342], [8.219, 7.136, 22.853], [10.181, 9.194, 18.867], [2.82, 8.081, 19.095], [0.91, 2.494, 18.955], [8.217, 4.61, 23.048], [8.22, 9.859, 23.043], [1.251, 10.149, 19.597], [2.966, 7.097, 24.812], [8.247, 6.77, 19.371], [2.962, 1.843, 24.796], [1.215, 4.612, 23.053], [6.469, 7.094, 24.806], [9.088, 6.36, 17.397], [0.36, 7.019, 18.184], [4.712, 4.607, 23.043], [8.214, 3.139, 24.435], [9.964, 4.287, 24.868], [5.106, 2.033, 20.631], [3.081, 2.61, 20.333], [1.212, 7.139, 22.858], [10.295, 8.18, 14.346], [7.063, 6.949, 16.876], [5.91, 6.577, 18.226], [4.334, 6.437, 17.439], [2.634, 10.402, 16.062], [7.032, 9.1, 15.875], [6.383, 4.964, 18.736], [10.141, 9.395, 15.529], [2.116, 5.154, 18.597], [0.374, 7.967, 20.465], [2.333, 3.533, 16.355], [3.159, 7.482, 11.743], [9.172, 4.618, 18.394], [3.408, 3.233, 13.622], [3.359, 2.551, 10.888], [4.707, 2.265, 14.059], [7.652, 2.48, 17.002], [9.362, 0.58, 18.469], [9.845, 1.982, 14.238], [6.042, 1.815, 17.384], [3.675, 0.723, 14.797], [10.348, 3.018, 16.248], [9.179, 8.558, 16.951], [8.488, 9.315, 20.078], [0.921, 4.47, 15.55], [8.846, 10.473, 15.004], [2.814, 0.951, 17.436]]}, "run_times": ["melt and quench of 2 cells with the learned potential PET-MAD, 64 runs (171 atoms): 2,325 to 6,696 s each on 4 vCPUs (AMD EPYC, Intel Xeon).", "r²SCAN relaxation, 127 runs (171 atoms): 141 to 1,203 s each on 16 vCPUs (AMD EPYC, Intel Xeon).", "HSE06 single point, 4 runs (171 atoms): 728 to 1,085 s each on 16 vCPUs (AMD EPYC, Intel Xeon)."]}